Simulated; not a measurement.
{"formula": "Sc2OBr3", "space_group": "C2/m", "property": "Bader charges", "method": {"name": "r²SCAN+rVV10, with Bader's analysis of the density", "program": "our DFT code", "known_error": "In our tests on over 100 crystals, our DFT code's and VASP's mean charges of an element differed by 0.01 e in the median, and by about 0.3 e at most, in perchlorates, where our DFT code's match a calculation with all the electrons."}, "notes": ["Sites are numbered by element in the order of the structure's list, and are given only where an element's atoms differ by 0.05 e or more.", "A Bader charge is not an oxidation state: in a salt it's usually smaller, and in an alloy it also counts how the atoms share the space.", "Our own script averages the atoms' charges, and gives any maximum of the density on a bond between two like atoms of a non-metal or metalloid to those atoms."], "caution": "The crystal's structure or ground state is in some doubt; see the notes after the results.", "structure": {"cell": {"a": 16.911, "b": 3.655, "c": 9.871, "beta": 110.08}, "sites": [["Sc", "4i", 0.0798, 0, 0.4668], ["Sc", "4i", 0.4212, 0, 0.247], ["O", "4i", 0.0471, 0, 0.649], ["Br", "4i", 0.1418, 0, 0.9657], ["Br", "4i", 0.2992, 0, 0.3686], ["Br", "4i", 0.4178, 0, 0.7452]], "relaxed_in": "r²SCAN+rVV10", "starting_structure": "a calculated one from the Alexandria database"}, "values": {"mean_charges_e": {"Sc": 1.81, "O": -1.45, "Br": -0.7}, "charges_of_unlike_sites_e": {"Sc1": 1.72, "Sc2": 1.9}, "mean_basin_volumes_Å3": {"Sc": 10.9, "O": 12.6, "Br": 36.1}, "electrons_outside_the_atoms_per_formula_unit": 0.05}, "ground_state": {"method": "r²SCAN+rVV10", "program": "our DFT code", "energy_above_hull_meV_per_atom": 6, "magnetic_order": "none"}, "notes_on_the_results": {"notes": ["The density has maxima away from the nuclei, whose 0.05 electrons per formula unit belong to no atom.", "The remaining notes are on the crystal's structure and ground state.", "At its size, the gap in r²SCAN+rVV10 is typically 20 to 40% too narrow, by our tests, and can be under half the real one."]}, "run_times": {"this_property": ["Our DFT code, r²SCAN+rVV10 single point with Bader charges (12 atoms, 144 k-points): 12 s on 16 vCPUs (Intel Xeon)."]}}